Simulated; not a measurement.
{"material": "amorphous SiO₂/largely crystalline HfO₂ with an oxide layer of 75% Ta and 25% Zr", "family": "dipole layers between amorphous silica and largely crystalline hafnia", "design": {"dopant": "Zr", "codopant": "Ta", "share": 75}, "added_cations_1e14_per_cm2": {"Ta": 5.44, "Zr": 1.81}, "method": "Learned potentials made this structure. NEP89 quenched the two films, and PET-MAD relaxed them, and then, with every mass set to 25 u, melted the middle of the stack at 5000 K, held it at 3200 K for 4.5 ps, cooled it to 1400 K in 9 ps and then to 100 K, and relaxed it. r²SCAN at 500 eV (PAW, Γ point, dipole correction) then relaxed it for up to 12 steps, towards 0.12 eV/Å. Atoms tagged 0 stayed where the potentials put them, and those tagged 2 moved as one body. The undoped stacks' and crystalline oxides' values were calculated beforehand in the DFT code, with the same PAW files. A threshold shift is the vacuum step of a blank, which is the same stack with a layer of HfO₂, less this stack's.", "check_against_measurements": "This method missed its check: for six elements, differences between mean shifts were 0.32 V off, where 0.25 was allowed and predicting no change gives 0.44. That supports a large change's direction, and not its size. The other quantities are unchecked. No measured shift was compared for Zr.", "limits": "There is no silicon channel, gate metal or fixed charge, and the layer was put at the interface by hand. The potentials have no explicit long-range electrostatics. PET-MAD's energies favour large dipoles more than r²SCAN's do, so it probably exaggerates differences between layers. The slab's free faces can set its gap. The melt's height is fixed by an assumed volume for each oxide, which the added thickness mostly repeats.", "note": "This is one small glass. Its step scatters from glass to glass by 0.6 to 1.2 V, depending on the layer, so only the mean of many is a prediction. A state's shares are as the DFT code divides it among the atoms, and another division would give other shares.", "zero_of_the_shifts": "The blank only adds HfO₂ to HfO₂, which should shift nothing, yet its vacuum step lies 0.26 ± 0.05 V from that of the stack with no layer, for an unknown cause. So the zero of these shifts is unsure by about that much, and those from the blank were mostly more negative than the measured ones. This layer's mean shift is negative from the blank and positive from the stack with no layer, so the calculation doesn't show which way it moves a threshold.", "threshold_shift_of_all_cells_V": {"mean": -0.092, "standard_error": 0.071, "cells": 126, "mean_from_the_stack_with_no_layer": 0.18}, "r2SCAN": {"vacuum_step_hafnia_less_silica_eV": -0.269, "slab_gap_eV": 3.49, "highest_filled_state_shares": {"Si": 0.0, "O": 0.95, "Hf": 0.04, "Ta": 0.0, "Zr": 0.0}, "lowest_empty_state_shares": {"Si": 0.01, "O": 0.36, "Hf": 0.06, "Ta": 0.57, "Zr": 0.0}, "threshold_shift_V": -0.127, "largest_force_left_eV_per_angstrom": 0.1, "dopants": {"Ta": {"effective_coordination_number": 4.48, "oxygen_bond_angstrom": 1.904, "share_of_its_oxygens_on_Si": 0.21, "share_of_its_oxygens_on_Hf": 0.67}, "Zr": {"effective_coordination_number": 4.9, "oxygen_bond_angstrom": 2.072, "share_of_its_oxygens_on_Si": 0.45, "share_of_its_oxygens_on_Hf": 0.55}}, "Si_O_Si_bridges": 40, "oxygens_on_one_Si": 16, "O_O_bonds": 0}, "structure_from_the_learned_potentials": {"cell_angstrom": [10.5, 10.5, 31.0], "elements": "Si O O Si Si Si Si O O Si Si O Si O O O O O O Si O O Si O O O O Si O Si O Si O O O O O O Si O O O Si O Si O Si Si O Si O Si Si O O Si O O O O O O O Si O Si O O O O O O O O O O Hf O O O O O O Hf Hf O Hf Hf Hf Hf O Hf O O Hf Hf Hf O O O O O O Hf Hf O O O O O O O Hf O O Hf O O O O O Hf O Hf O O O O O O O Hf O Hf O Hf Hf O O O Hf O Hf Hf O O O O O O O Ta O Ta O O O Ta O Ta O Ta Zr O O O Ta O Zr O O", "tags": "111001111100101010001101100110101000101010111000011100101001101101110101111211211211111112111211211121221121112122111221211122121221121121112211111111111111111111111111111", "positions_angstrom": [[0.592, 9.47, 15.239], [1.435, 2.418, 12.744], [4.533, 9.486, 13.244], [3.596, 3.694, 6.864], [5.059, 10.08, 8.684], [7.564, 3.023, 12.624], [3.985, 2.541, 14.644], [9.202, 10.469, 12.478], [7.768, 0.885, 18.909], [1.734, 9.209, 12.23], [6.963, 6.134, 8.452], [6.933, 4.547, 8.742], [9.607, 9.634, 11.171], [4.485, 0.013, 5.474], [1.737, 1.97, 18.165], [4.47, 0.942, 7.988], [2.688, 2.379, 15.659], [0.477, 1.61, 8.131], [4.698, 9.013, 7.536], [1.615, 8.083, 7.323], [4.482, 4.642, 11.008], [10.334, 5.903, 9.569], [4.222, 6.594, 6.817], [6.777, 1.69, 13.04], [7.137, 4.418, 13.329], [10.227, 4.294, 7.473], [6.672, 10.283, 8.851], [4.47, 8.987, 11.659], [2.994, 8.245, 11.746], [5.058, 1.201, 6.471], [0.561, 7.912, 15.732], [3.952, 9.093, 6.073], [9.993, 0.096, 9.95], [4.401, 7.62, 5.536], [2.312, 8.982, 6.114], [0.42, 6.954, 7.251], [2.22, 0.162, 11.693], [8.428, 6.353, 7.749], [4.291, 3.382, 9.998], [5.656, 6.439, 7.56], [5.271, 2.282, 15.612], [4.059, 3.789, 8.412], [2.74, 1.621, 12.132], [3.274, 2.36, 10.801], [7.122, 3.199, 9.621], [4.502, 2.638, 6.02], [7.608, 0.792, 7.952], [0.862, 3.185, 7.948], [8.03, 2.126, 8.823], [7.296, 7.62, 11.148], [9.013, 2.634, 13.346], [0.819, 4.923, 10.416], [9.959, 5.845, 7.99], [2.048, 3.235, 6.848], [8.344, 8.742, 10.738], [10.395, 0.1, 8.385], [6.804, 6.933, 9.808], [1.39, 3.783, 9.375], [3.802, 5.15, 6.216], [4.528, 9.73, 10.203], [6.986, 9.387, 14.3], [8.996, 0.065, 7.523], [2.826, 5.95, 15.737], [7.969, 5.783, 13.583], [0.916, 9.347, 8.124], [2.323, 1.251, 16.768], [5.68, 2.544, 9.919], [0.405, 8.698, 11.479], [6.688, 1.162, 6.636], [2.003, 5.61, 11.214], [2.917, 7.122, 7.732], [7.795, 3.391, 11.074], [4.094, 2.655, 21.211], [1.121, 1.061, 20.804], [5.187, 10.43, 19.483], [6.803, 0.341, 25.526], [8.169, 3.979, 19.787], [10.002, 10.394, 17.97], [8.732, 6.118, 23.886], [1.451, 3.718, 20.785], [3.745, 0.53, 17.174], [9.997, 4.077, 23.145], [4.553, 6.762, 13.525], [8.108, 0.463, 13.992], [0.809, 5.995, 15.462], [8.136, 4.437, 16.003], [3.14, 0.973, 19.831], [5.168, 6.932, 20.965], [0.231, 2.475, 22.196], [5.33, 5.918, 24.396], [9.214, 7.628, 21.736], [5.629, 2.454, 22.666], [6.191, 10.168, 17.056], [3.643, 9.509, 24.354], [9.91, 1.028, 19.53], [10.364, 6.006, 22.535], [7.669, 7.696, 23.18], [3.381, 4.78, 18.235], [7.587, 8.818, 19.011], [9.651, 3.023, 18.374], [6.715, 4.919, 25.37], [3.759, 1.513, 13.382], [0.435, 7.618, 23.65], [5.563, 9.96, 24.336], [7.038, 10.202, 20.429], [6.799, 8.297, 21.3], [7.476, 2.784, 23.436], [6.246, 6.221, 22.649], [4.085, 5.212, 20.817], [3.806, 7.675, 22.143], [2.054, 2.581, 23.271], [8.4, 5.712, 18.284], [2.807, 0.652, 23.098], [6.128, 7.988, 24.506], [10.093, 7.849, 18.953], [8.405, 7.124, 19.873], [6.688, 5.619, 20.052], [6.448, 0.373, 22.719], [4.688, 4.204, 23.373], [6.603, 3.091, 20.888], [3.576, 6.649, 24.898], [2.946, 4.201, 22.228], [2.662, 7.75, 17.696], [4.423, 9.244, 17.975], [8.611, 9.375, 23.797], [9.955, 0.909, 23.241], [9.256, 2.576, 20.816], [8.967, 2.505, 25.475], [4.795, 7.495, 18.982], [1.903, 5.744, 22.863], [4.523, 1.395, 23.922], [1.463, 4.352, 18.804], [0.536, 5.051, 17.168], [8.245, 1.033, 24.356], [2.597, 9.675, 19.11], [10.281, 9.378, 22.525], [8.369, 4.16, 24.571], [9.094, 10.254, 20.906], [3.629, 0.097, 21.505], [1.128, 8.482, 21.117], [2.526, 7.776, 23.654], [1.521, 9.708, 23.402], [8.237, 9.818, 17.267], [5.162, 3.882, 19.706], [10.343, 4.256, 11.567], [1.601, 6.156, 19.638], [4.386, 2.329, 18.74], [4.75, 8.105, 16.078], [5.683, 5.791, 17.045], [6.728, 3.381, 18.288], [8.082, 7.863, 16.702], [1.378, 8.0, 19.37], [1.456, 0.044, 16.112], [3.823, 6.338, 17.211], [1.481, 5.024, 13.774], [1.369, 9.346, 13.799], [9.376, 5.374, 20.694], [9.134, 2.985, 16.52], [9.516, 5.507, 14.106], [5.474, 8.195, 14.319], [7.053, 6.617, 14.676], [0.189, 3.669, 13.301], [5.811, 1.646, 17.413], [9.54, 10.0, 15.261], [4.008, 3.971, 13.918], [0.016, 3.05, 15.337], [7.462, 6.131, 16.694], [7.985, 6.656, 12.23], [3.471, 5.339, 12.603], [8.066, 1.468, 16.126], [5.9, 8.171, 11.796]]}, "structure_after_r2SCAN": {"cell_angstrom": [10.5, 10.5, 31.0], "elements": "Si O O Si Si Si Si O O Si Si O Si O O O O O O Si O O Si O O O O Si O Si O Si O O O O O O Si O O O Si O Si O Si Si O Si O Si Si O O Si O O O O O O O Si O Si O O O O O O O O O O Hf O O O O O O Hf Hf O Hf Hf Hf Hf O Hf O O Hf Hf Hf O O O O O O Hf Hf O O O O O O O Hf O O Hf O O O O O Hf O Hf O O O O O O O Hf O Hf O Hf Hf O O O Hf O Hf Hf O O O O O O O Ta O Ta O O O Ta O Ta O Ta Zr O O O Ta O Zr O O", "tags": "111001111100101010001101100110101000101010111000011100101001101101110101111211211211111112111211211121221121112122111221211122121221121121112211111111111111111111111111111", "positions_angstrom": [[0.682, 9.653, 15.182], [1.518, 2.401, 12.751], [4.628, 9.589, 13.187], [3.596, 3.694, 6.864], [5.059, 10.08, 8.684], [7.691, 3.134, 12.573], [4.13, 2.719, 14.54], [9.266, 10.496, 12.431], [7.832, 1.162, 18.745], [1.84, 9.264, 12.195], [6.963, 6.134, 8.452], [6.933, 4.547, 8.742], [9.692, 9.663, 11.14], [4.485, 0.013, 5.474], [1.845, 2.218, 18.011], [4.47, 0.942, 7.988], [2.802, 2.616, 15.515], [0.477, 1.61, 8.131], [4.698, 9.013, 7.536], [1.615, 8.083, 7.323], [4.555, 4.74, 10.928], [10.334, 5.91, 9.564], [4.222, 6.594, 6.817], [6.87, 1.82, 12.974], [7.29, 4.542, 13.257], [10.227, 4.294, 7.473], [6.672, 10.283, 8.851], [4.553, 9.027, 11.642], [3.084, 8.251, 11.764], [5.058, 1.201, 6.471], [0.621, 8.118, 15.731], [3.952, 9.093, 6.073], [10.062, 0.163, 9.952], [4.401, 7.62, 5.536], [2.312, 8.982, 6.114], [0.42, 6.954, 7.251], [2.374, 0.198, 11.661], [8.428, 6.353, 7.749], [4.341, 3.436, 9.987], [5.656, 6.439, 7.56], [5.407, 2.504, 15.514], [4.059, 3.789, 8.412], [2.847, 1.672, 12.118], [3.304, 2.454, 10.791], [7.15, 3.213, 9.62], [4.502, 2.638, 6.02], [7.608, 0.792, 7.952], [0.862, 3.185, 7.948], [8.03, 2.126, 8.823], [7.393, 7.691, 11.073], [9.122, 2.72, 13.301], [0.863, 4.959, 10.389], [9.959, 5.845, 7.99], [2.048, 3.235, 6.848], [8.468, 8.768, 10.61], [10.395, 0.1, 8.385], [6.818, 6.951, 9.798], [1.39, 3.783, 9.375], [3.802, 5.15, 6.216], [4.523, 9.744, 10.184], [7.094, 9.533, 14.225], [8.996, 0.065, 7.523], [2.905, 6.241, 15.583], [8.114, 5.905, 13.509], [0.916, 9.347, 8.124], [2.421, 1.494, 16.622], [5.714, 2.568, 9.956], [0.51, 8.756, 11.444], [6.688, 1.162, 6.636], [2.067, 5.698, 11.106], [2.917, 7.122, 7.732], [7.902, 3.468, 11.015], [4.136, 2.976, 21.018], [1.184, 1.365, 20.661], [5.269, 10.758, 19.292], [6.847, 0.667, 25.343], [8.236, 4.255, 19.657], [10.1, 10.654, 17.864], [8.777, 6.444, 23.702], [1.501, 4.028, 20.61], [3.84, 0.768, 17.019], [10.041, 4.403, 22.961], [4.732, 6.873, 13.427], [8.204, 0.607, 13.926], [0.896, 6.223, 15.309], [8.226, 4.602, 15.863], [3.245, 1.265, 19.654], [5.243, 7.241, 20.807], [0.285, 2.8, 22.044], [5.375, 6.244, 24.212], [9.236, 7.937, 21.539], [5.665, 2.797, 22.49], [6.29, 10.374, 16.921], [3.688, 9.835, 24.17], [9.991, 1.317, 19.402], [10.404, 6.329, 22.366], [7.714, 8.022, 22.996], [3.43, 5.031, 18.086], [7.652, 9.11, 18.938], [9.77, 3.281, 18.266], [6.76, 5.245, 25.186], [3.904, 1.624, 13.332], [0.48, 7.944, 23.466], [5.607, 10.286, 24.152], [7.086, 10.524, 20.33], [6.776, 8.668, 21.2], [7.521, 3.11, 23.253], [6.313, 6.515, 22.468], [4.156, 5.521, 20.636], [3.859, 7.966, 21.967], [2.099, 2.907, 23.087], [8.533, 5.898, 18.144], [2.852, 0.978, 22.915], [6.173, 8.314, 24.322], [10.137, 8.118, 18.713], [8.497, 7.384, 19.668], [6.768, 5.939, 19.872], [6.493, 0.699, 22.535], [4.733, 4.53, 23.189], [6.639, 3.421, 20.722], [3.621, 6.975, 24.714], [2.999, 4.534, 22.044], [2.76, 8.048, 17.523], [4.527, 9.499, 17.818], [8.656, 9.701, 23.614], [10.0, 1.235, 23.058], [9.294, 2.849, 20.679], [9.012, 2.831, 25.292], [4.864, 7.746, 18.812], [1.948, 6.07, 22.68], [4.568, 1.721, 23.739], [1.505, 4.622, 18.648], [0.603, 5.253, 16.96], [8.29, 1.359, 24.173], [2.675, 9.958, 18.959], [10.327, 9.698, 22.355], [8.414, 4.486, 24.387], [9.132, 10.561, 20.761], [3.71, 0.407, 21.344], [1.14, 8.767, 20.899], [2.571, 8.102, 23.47], [1.566, 10.034, 23.218], [8.324, 10.018, 17.193], [5.217, 4.203, 19.496], [10.445, 4.305, 11.58], [1.642, 6.462, 19.389], [4.49, 2.619, 18.562], [4.858, 8.286, 15.97], [5.746, 5.979, 16.937], [6.852, 3.645, 18.136], [8.049, 8.05, 16.653], [1.424, 8.315, 19.15], [1.544, 0.286, 15.972], [3.895, 6.601, 17.078], [1.61, 5.104, 13.689], [1.463, 9.432, 13.754], [9.459, 5.663, 20.536], [9.201, 3.161, 16.439], [9.658, 5.673, 14.033], [5.618, 8.316, 14.24], [7.203, 6.774, 14.574], [0.349, 3.714, 13.298], [5.941, 1.859, 17.324], [9.633, 10.173, 15.189], [4.137, 4.119, 13.757], [0.113, 3.146, 15.293], [7.532, 6.288, 16.585], [8.124, 6.755, 12.145], [3.557, 5.502, 12.496], [8.138, 1.641, 16.03], [6.042, 8.314, 11.743]]}, "run_times": ["melt and quench of 2 cells with the learned potential PET-MAD, 64 runs (171 atoms): 2,105 to 7,622 s each on 4 vCPUs (AMD EPYC, Intel Xeon).", "r²SCAN relaxation, 127 runs (171 atoms): 131 to 678 s each on 16 vCPUs (AMD EPYC, Intel Xeon).", "HSE06 single point, 4 runs (171 atoms): 549 to 724 s each on 16 vCPUs (AMD EPYC)."]}